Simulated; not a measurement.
{"material": "amorphous Al₀.₅Ti₀.₅O₁.₅N₀.₁₇ on monolayer WSe₂", "family": "amorphous insulators on monolayer channels", "design": {"channel": "WSe2", "host": "Al", "guest": "Ti", "share": 0.5, "nitrogen": 0.1}, "what": "one periodic stack of amorphous Al₀.₅Ti₀.₅O₁.₅N₀.₁₇ and monolayer WSe₂, with two interfaces", "formula": "Al25Ti25W12H8N9O78Se24", "method": "A stack is periodic, with one perfect trigonal prismatic sheet of 12 formula units between the two faces of a film of the insulator. The film was melted and quenched alone by the learned potential PET-MAD, with every mass set to 25 u, and four hydrogens on each face, which extra anions balance (two H₂O in an oxide). Restraints kept it within 21 Å, the anions apart, and each hydrogen on an anion near its face. That potential, with D3's dispersion, laid the sheet on the film and set the stack's height. Then r²SCAN+rVV10 relaxed its atoms for up to about eight steps at Γ, and r²SCAN at one other k-point lined up the sheet and the film's middle by the potentials at their atoms. The insulator's edges are medians over 6 cells of the glass alone, which PET-MAD quenched and r²SCAN relaxed. They are from PBE0 with 1/ε∞ of exact exchange, in one snapshot of PET-MAD's zero-point and 300 K vibrations. The sheet is cut from the 2H crystal, as r²SCAN+rVV10 relaxes that. Its edges are the free sheet's in HSE06, each moved as spin–orbit coupling moves r²SCAN's. The code is our DFT code, but for the crystal, the spin–orbit shifts and the glass's ε∞, which are VASP's.", "check_against_measurements": {"summary": "This method failed its check, against 20 barriers for holes by photoemission on MoS₂ and WS₂ of one or more layers. A change of insulator was 1.31 eV off (root mean square), where 0.5 was allowed and predicting no change gives 1.28. The values were 1.0 eV off, and the worst, one each of TiO₂ and ZnO, 2.5 eV. Three changes of channel on silica were 0.95 eV off, against 0.57. Six conduction edges by internal photoemission were from 0.4 eV too low to 1.4 eV too high. These figures are from before hydrogen was tethered to the anions in the melt. The channel's gap, which the barrier for electrons subtracts, is unchecked, as are the density, the permittivity and the bonds.", "properties": {}}, "caveats": ["The barriers rest on the dipoles of the film's faces, which the potential and the assumed amount of hydrogen set, and the standard errors leave that out. The potential feels no long-range field, and nothing keeps a film unpolarised. So a stack's barriers are for the film's middle, between faces whose own can differ by 2 eV. An insulator that is grown on a sheet may meet it quite differently, and its screening of the sheet's gap isn't included.", "A stack has a gap if r²SCAN gives it over 0.3 eV at its one k-point. The others are averaged in, and the mean is unsound if they are the majority.", "By our own rule, a cell is partly crystallised if its cations' strongest Bragg peak is over half a perfect crystal's. Glassy ones have 0.15 to 0.4 of it, and some lie between.", "The hybrid's gaps of these glasses can miss those of real films by about 2 eV either way. Silica's is 9.9 eV against a measured 8.9 (Afanas'ev and Stesmans, 2000).", "The quick quench leaves defects in some films, such as molecules of water, or silicon with under four anions."], "this_stack": {"electron_barrier_ev": 0.25, "hole_barrier_ev": 2.859, "r2scan_gap_at_one_k_point_ev": 1.331}, "mean_of_all_stacks": {"electron_barrier_ev": 0.276, "hole_barrier_ev": 2.832, "percent_with_a_gap": 100.0}, "partly_crystallised": false, "strongest_bragg_peak_of_the_cations": 0.277, "closest_pair_across_without_hydrogen": {"atoms": "Se–O", "angstrom": 2.99}, "hydrogens_on_no_anion": 0, "oxygens_with_two_or_more_hydrogens": 0, "quench_ps": 14.1, "structure_from_learned_potential": {"lattice_angstrom": [[11.424, 0.0, 0.0], [-5.712, 9.894, 0.0], [0.0, 0.0, 25.383]], "sites_fractional": [["W", 0.166, 0.6649, 0.0587], ["Se", 0.8318, 0.3305, 0.9933], ["Se", 0.8307, 0.3306, 0.1244], ["W", 0.3314, 0.9974, 0.0586], ["Se", 0.9982, 0.6644, 0.9934], ["Se", 0.9978, 0.6633, 0.1232], ["W", 0.1651, 0.1638, 0.0596], ["Se", 0.8305, 0.8308, 0.9937], ["Se", 0.8312, 0.8299, 0.1249], ["W", 0.3314, 0.4978, 0.0592], ["Se", 0.9968, 0.1608, 0.9952], ["Se", 0.9976, 0.164, 0.1249], ["W", 0.4975, 0.8313, 0.059], ["Se", 0.1654, 0.4976, 0.9939], ["Se", 0.1645, 0.498, 0.1244], ["W", 0.4981, 0.3313, 0.0586], ["Se", 0.1646, 0.9978, 0.9934], ["Se", 0.165, 0.9969, 0.1244], ["W", 0.6644, 0.664, 0.0592], ["Se", 0.3302, 0.3306, 0.9936], ["Se", 0.3318, 0.3311, 0.1247], ["W", 0.8292, 0.9958, 0.0599], ["Se", 0.4978, 0.6642, 0.9936], ["Se", 0.4981, 0.6651, 0.1245], ["W", 0.6649, 0.1639, 0.0586], ["Se", 0.3317, 0.8311, 0.9929], ["Se", 0.3309, 0.8318, 0.1242], ["W", 0.8299, 0.4966, 0.0586], ["Se", 0.4981, 0.1643, 0.993], ["Se", 0.4985, 0.1645, 0.1235], ["W", 0.9977, 0.8313, 0.0588], ["Se", 0.6642, 0.498, 0.9932], ["Se", 0.6642, 0.4971, 0.1245], ["W", 0.9977, 0.3307, 0.0593], ["Se", 0.6647, 0.9968, 0.9934], ["Se", 0.6629, 0.9977, 0.1251], ["O", 0.8745, 0.5588, 0.3221], ["N", 0.7852, 0.4499, 0.599], ["O", 0.4092, 0.7403, 0.3573], ["Ti", 0.2133, 0.1589, 0.5818], ["Al", 0.1421, 0.5752, 0.3835], ["O", 0.7827, 0.3166, 0.7099], ["O", 0.2778, 0.3424, 0.6994], ["O", 0.1057, 0.8661, 0.4747], ["N", 0.6147, 0.248, 0.5266], ["Al", 0.0159, 0.2488, 0.8329], ["O", 0.187, 0.0857, 0.2926], ["Ti", 0.4475, 0.2015, 0.6581], ["N", 0.8374, 0.8546, 0.7406], ["Al", 0.6531, 0.0325, 0.3751], ["Ti", 0.5258, 0.5935, 0.5118], ["O", 0.8142, 0.8727, 0.5407], ["Al", 0.3235, 0.4061, 0.7641], ["O", 0.5541, 0.6169, 0.3587], ["O", 0.5659, 0.703, 0.564], ["Al", 0.9357, 0.719, 0.2964], ["Al", 0.9975, 0.257, 0.5717], ["Ti", 0.7427, 0.4605, 0.5282], ["O", 0.6967, 0.68, 0.4715], ["O", 0.2426, 0.5196, 0.4165], ["Ti", 0.9239, 0.6358, 0.6128], ["O", 0.0354, 0.1414, 0.3567], ["O", 0.3366, 0.941, 0.3265], ["Ti", 0.3637, 0.827, 0.596], ["Ti", 0.3846, 0.6852, 0.2797], ["Ti", 0.1038, 0.739, 0.5212], ["O", 0.7918, 0.9351, 0.6294], ["O", 0.0746, 0.0062, 0.5489], ["Al", 0.3595, 0.8602, 0.3793], ["O", 0.9327, 0.078, 0.8246], ["O", 0.1609, 0.3499, 0.792], ["Ti", 0.2071, 0.3532, 0.4671], ["O", 0.3494, 0.0208, 0.8251], ["Ti", 0.5108, 0.4402, 0.3795], ["O", 0.0649, 0.1684, 0.6193], ["Ti", 0.8657, 0.7916, 0.4889], ["O", 0.654, 0.4236, 0.3872], ["N", 0.7856, 0.1575, 0.4163], ["O", 0.384, 0.817, 0.2467], ["O", 0.401, 0.2839, 0.5971], ["Al", 0.1632, 0.8882, 0.6534], ["O", 0.0424, 0.3611, 0.6962], ["Ti", 0.8838, 0.3115, 0.454], ["O", 0.4962, 0.7414, 0.4646], ["N", 0.3014, 0.652, 0.6088], ["O", 0.1966, 0.747, 0.4042], ["Ti", 0.4931, 0.9874, 0.6894], ["O", 0.6729, 0.3511, 0.8024], ["Al", 0.1105, 0.2445, 0.685], ["O", 0.5393, 0.9016, 0.6221], ["O", 0.1434, 0.0708, 0.7663], ["O", 0.846, 0.2001, 0.617], ["O", 0.4347, 0.4753, 0.438], ["Al", 0.4592, 0.9592, 0.8105], ["O", 0.5888, 0.7636, 0.7093], ["Al", 0.1521, 0.0485, 0.4738], ["O", 0.8103, 0.7626, 0.296], ["O", 0.3058, 0.1491, 0.5147], ["O", 0.1975, 0.0161, 0.4026], ["Ti", 0.7403, 0.2518, 0.7848], ["O", 0.0306, 0.2812, 0.4416], ["N", 0.365, 0.0398, 0.2337], ["N", 0.4231, 0.0969, 0.7208], ["Ti", 0.427, 0.6307, 0.4094], ["O", 0.0579, 0.3288, 0.8929], ["O", 0.6289, 0.0906, 0.8121], ["O", 0.8741, 0.2561, 0.5253], ["O", 0.0737, 0.83, 0.3334], ["O", 0.1042, 0.42, 0.5946], ["Al", 0.0923, 0.4495, 0.7646], ["O", 0.3701, 0.3055, 0.3474], ["Ti", 0.2081, 0.9471, 0.2775], ["O", 0.6553, 0.8152, 0.8306], ["O", 0.8264, 0.6028, 0.681], ["O", 0.1313, 0.2605, 0.529], ["O", 0.5029, 0.9585, 0.4197], ["O", 0.5716, 0.7614, 0.2729], ["Al", 0.9178, 0.7735, 0.7054], ["Ti", 0.3143, 0.1103, 0.7758], ["Al", 0.3389, 0.6905, 0.7782], ["N", 0.9063, 0.6655, 0.5343], ["Ti", 0.16, 0.5433, 0.6553], ["Ti", 0.8513, 0.2053, 0.6863], ["O", 0.4041, 0.3111, 0.7851], ["O", 0.1701, 0.5906, 0.8128], ["Al", 0.5046, 0.9, 0.4856], ["Ti", 0.6838, 0.7833, 0.3247], ["Ti", 0.8439, 0.526, 0.3923], ["O", 0.2177, 0.2192, 0.437], ["Al", 0.6631, 0.879, 0.5791], ["O", 0.5756, 0.3679, 0.6952], ["O", 0.8137, 0.4352, 0.4659], ["O", 0.6399, 0.9896, 0.5311], ["O", 0.5677, 0.4523, 0.5246], ["O", 0.9621, 0.9805, 0.4511], ["Ti", 0.917, 0.0916, 0.4097], ["O", 0.3234, 0.5306, 0.2408], ["O", 0.3585, 0.855, 0.5224], ["Al", 0.9686, 0.017, 0.7682], ["O", 0.4188, 0.585, 0.7807], ["Al", 0.742, 0.9104, 0.6965], ["N", 0.5608, 0.1497, 0.6302], ["Al", 0.2211, 0.5474, 0.5516], ["O", 0.0474, 0.7915, 0.2398], ["Al", 0.4613, 0.985, 0.2743], ["Al", 0.4689, 0.2702, 0.5359], ["O", 0.0877, 0.828, 0.7141], ["Ti", 0.2022, 0.1511, 0.3603], ["O", 0.6981, 0.0451, 0.7079], ["O", 0.7416, 0.9344, 0.37], ["Al", 0.7389, 0.4237, 0.67], ["Al", 0.9324, 0.9405, 0.5941], ["O", 0.6524, 0.5697, 0.7732], ["O", 0.9602, 0.829, 0.6338], ["O", 0.9733, 0.4647, 0.3972], ["Ti", 0.6257, 0.7091, 0.7703], ["O", 0.1254, 0.5939, 0.5107], ["O", 0.1469, 0.7982, 0.5883], ["O", 0.4167, 0.8002, 0.842], ["O", 0.3214, 0.8866, 0.6578], ["O", 0.0358, 0.59, 0.6471], ["O", 0.6025, 0.0414, 0.3124], ["O", 0.2213, 0.5886, 0.7247], ["O", 0.3284, 0.5043, 0.5173], ["O", 0.9556, 0.1202, 0.7142], ["O", 0.9286, 0.3261, 0.7967], ["Al", 0.5762, 0.3996, 0.7648], ["O", 0.185, 0.5824, 0.3148], ["Ti", 0.6814, 0.169, 0.5673], ["O", 0.2374, 0.065, 0.6375], ["O", 0.4247, 0.8654, 0.7497], ["O", 0.9163, 0.7, 0.4164], ["Al", 0.0923, 0.8306, 0.4023], ["H", 0.1144, 0.5179, 0.2922], ["H", 0.0345, 0.764, 0.2032], ["H", 0.3942, 0.136, 0.2233], ["H", 0.3791, 0.5201, 0.2149], ["H", 0.7351, 0.9043, 0.834], ["H", 0.1634, 0.5744, 0.8502], ["H", 0.997, 0.2862, 0.9218], ["H", 0.5025, 0.801, 0.8487]]}, "structure_after_r2scan": {"lattice_angstrom": [[11.424, 0.0, 0.0], [-5.712, 9.894, 0.0], [0.0, 0.0, 25.383]], "sites_fractional": [["W", 0.1485, 0.6851, 0.0535], ["Se", 0.8139, 0.3505, 0.9875], ["Se", 0.8131, 0.3505, 0.1189], ["W", 0.3133, 0.0172, 0.0534], ["Se", 0.9808, 0.685, 0.9879], ["Se", 0.9796, 0.6837, 0.118], ["W", 0.1471, 0.184, 0.0541], ["Se", 0.8135, 0.8518, 0.9877], ["Se", 0.8134, 0.8503, 0.1199], ["W", 0.3134, 0.5176, 0.0536], ["Se", 0.9792, 0.1817, 0.9889], ["Se", 0.9802, 0.1843, 0.1199], ["W", 0.4796, 0.8514, 0.0537], ["Se", 0.148, 0.519, 0.988], ["Se", 0.1471, 0.518, 0.1196], ["W", 0.4803, 0.3518, 0.0529], ["Se", 0.1469, 0.0182, 0.9876], ["Se", 0.1474, 0.0173, 0.1197], ["W", 0.6477, 0.6844, 0.0535], ["Se", 0.3123, 0.3506, 0.9876], ["Se", 0.3144, 0.3514, 0.1195], ["W", 0.8128, 0.0166, 0.0544], ["Se", 0.4803, 0.6845, 0.9879], ["Se", 0.4809, 0.685, 0.1192], ["W", 0.6469, 0.1839, 0.0532], ["Se", 0.3137, 0.8512, 0.9873], ["Se", 0.3136, 0.8516, 0.1196], ["W", 0.8122, 0.5166, 0.053], ["Se", 0.4799, 0.1842, 0.9873], ["Se", 0.4806, 0.1853, 0.1183], ["W", 0.98, 0.8521, 0.0534], ["Se", 0.6465, 0.518, 0.987], ["Se", 0.6464, 0.5171, 0.1191], ["W", 0.9809, 0.3511, 0.0536], ["Se", 0.6473, 0.0168, 0.9878], ["Se", 0.6458, 0.0179, 0.1197], ["O", 0.8812, 0.5518, 0.3234], ["N", 0.793, 0.4657, 0.6028], ["O", 0.4279, 0.7367, 0.3589], ["Ti", 0.2245, 0.1554, 0.5791], ["Al", 0.1582, 0.5706, 0.3844], ["O", 0.7829, 0.3246, 0.7083], ["O", 0.2557, 0.3589, 0.6934], ["O", 0.1226, 0.8623, 0.4758], ["N", 0.6353, 0.2529, 0.5275], ["Al", 0.0035, 0.244, 0.8353], ["O", 0.1917, 0.0762, 0.2947], ["Ti", 0.4633, 0.1978, 0.6535], ["N", 0.8452, 0.8482, 0.7468], ["Al", 0.6672, 0.0299, 0.3786], ["Ti", 0.5404, 0.5923, 0.5137], ["O", 0.8306, 0.8786, 0.5479], ["Al", 0.3065, 0.3965, 0.76], ["O", 0.571, 0.6126, 0.3607], ["O", 0.5757, 0.6971, 0.5677], ["Al", 0.9503, 0.713, 0.2979], ["Al", 0.0026, 0.2417, 0.5738], ["Ti", 0.7598, 0.4674, 0.5304], ["O", 0.7166, 0.6877, 0.4777], ["O", 0.2576, 0.5125, 0.417], ["Ti", 0.945, 0.6407, 0.6156], ["O", 0.0476, 0.1411, 0.3595], ["O", 0.3489, 0.9302, 0.3268], ["Ti", 0.3681, 0.8159, 0.5984], ["Ti", 0.4049, 0.684, 0.2805], ["Ti", 0.1203, 0.7353, 0.5227], ["O", 0.7938, 0.9234, 0.6363], ["O", 0.089, 0.9969, 0.5508], ["Al", 0.3759, 0.8546, 0.3803], ["O", 0.9456, 0.0752, 0.8309], ["O", 0.1459, 0.3404, 0.7922], ["Ti", 0.2209, 0.3483, 0.4694], ["O", 0.3109, 0.0023, 0.8153], ["Ti", 0.5272, 0.4359, 0.3812], ["O", 0.055, 0.1392, 0.6224], ["Ti", 0.8851, 0.7999, 0.4965], ["O", 0.6677, 0.4188, 0.3943], ["N", 0.8022, 0.1591, 0.418], ["O", 0.4053, 0.8137, 0.2459], ["O", 0.4138, 0.2803, 0.5951], ["Al", 0.1753, 0.8957, 0.6535], ["O", 0.0255, 0.3416, 0.6986], ["Ti", 0.8996, 0.3117, 0.457], ["O", 0.5079, 0.7338, 0.4669], ["N", 0.3071, 0.6405, 0.6118], ["O", 0.2143, 0.7417, 0.4066], ["Ti", 0.4946, 0.9684, 0.6931], ["O", 0.6503, 0.3268, 0.7964], ["Al", 0.0987, 0.2087, 0.6927], ["O", 0.5418, 0.8899, 0.6275], ["O", 0.1281, 0.1031, 0.7414], ["O", 0.8451, 0.1895, 0.6162], ["O", 0.4527, 0.4725, 0.4399], ["Al", 0.4288, 0.9439, 0.812], ["O", 0.5959, 0.7876, 0.7175], ["Al", 0.1673, 0.0433, 0.4734], ["O", 0.8314, 0.766, 0.3012], ["O", 0.3203, 0.143, 0.5146], ["O", 0.2058, 0.0099, 0.4024], ["Ti", 0.7091, 0.2172, 0.7808], ["O", 0.0455, 0.2787, 0.4452], ["N", 0.381, 0.0384, 0.2378], ["N", 0.4346, 0.095, 0.7201], ["Ti", 0.4419, 0.6242, 0.4106], ["O", 0.0364, 0.3441, 0.8903], ["O", 0.5985, 0.0711, 0.8186], ["O", 0.8859, 0.2431, 0.5258], ["O", 0.092, 0.8181, 0.3344], ["O", 0.1104, 0.4049, 0.5955], ["Al", 0.0677, 0.4325, 0.7647], ["O", 0.3848, 0.2998, 0.3497], ["Ti", 0.2206, 0.942, 0.279], ["O", 0.6303, 0.7878, 0.8368], ["O", 0.8591, 0.6154, 0.6889], ["O", 0.1446, 0.2495, 0.5328], ["O", 0.5156, 0.9532, 0.4228], ["O", 0.5949, 0.7691, 0.2771], ["Al", 0.9443, 0.7876, 0.7118], ["Ti", 0.2833, 0.0737, 0.7582], ["Al", 0.3138, 0.674, 0.7815], ["N", 0.9255, 0.6701, 0.5373], ["Ti", 0.168, 0.5206, 0.6572], ["Ti", 0.843, 0.2109, 0.6855], ["O", 0.3781, 0.2866, 0.773], ["O", 0.1411, 0.5708, 0.8142], ["Al", 0.5113, 0.888, 0.4878], ["Ti", 0.7021, 0.7835, 0.3288], ["Ti", 0.8597, 0.5224, 0.394], ["O", 0.2314, 0.2155, 0.4384], ["Al", 0.6705, 0.8705, 0.5852], ["O", 0.5782, 0.368, 0.6904], ["O", 0.8375, 0.4386, 0.4702], ["O", 0.6431, 0.9767, 0.5348], ["O", 0.5819, 0.4508, 0.5246], ["O", 0.9774, 0.9804, 0.4551], ["Ti", 0.9317, 0.0903, 0.4127], ["O", 0.353, 0.5269, 0.2449], ["O", 0.3639, 0.8412, 0.5244], ["Al", 0.9633, 0.0169, 0.7713], ["O", 0.4012, 0.5763, 0.7797], ["Al", 0.7595, 0.922, 0.7043], ["N", 0.568, 0.1372, 0.6262], ["Al", 0.2278, 0.5363, 0.554], ["O", 0.06, 0.7851, 0.2409], ["Al", 0.4762, 0.9794, 0.2759], ["Al", 0.4848, 0.2685, 0.5346], ["O", 0.1262, 0.8745, 0.7217], ["Ti", 0.2141, 0.1481, 0.3608], ["O", 0.6861, 0.0587, 0.7172], ["O", 0.7569, 0.9334, 0.3754], ["Al", 0.75, 0.4417, 0.6739], ["Al", 0.9484, 0.9502, 0.602], ["O", 0.6213, 0.5499, 0.7687], ["O", 0.9862, 0.8381, 0.6395], ["O", 0.9896, 0.4623, 0.3983], ["Ti", 0.6078, 0.6976, 0.7728], ["O", 0.1321, 0.5837, 0.5134], ["O", 0.1594, 0.795, 0.5905], ["O", 0.3857, 0.7847, 0.8444], ["O", 0.3262, 0.8815, 0.6582], ["O", 0.0493, 0.5781, 0.6446], ["O", 0.6144, 0.0368, 0.3163], ["O", 0.1998, 0.5769, 0.7274], ["O", 0.3386, 0.4979, 0.5191], ["O", 0.9172, 0.0988, 0.7158], ["O", 0.9005, 0.2969, 0.7947], ["Al", 0.5542, 0.379, 0.7604], ["O", 0.2032, 0.5828, 0.3159], ["Ti", 0.6886, 0.1564, 0.5659], ["O", 0.2557, 0.0714, 0.6388], ["O", 0.4035, 0.8496, 0.7519], ["O", 0.9329, 0.6946, 0.4172], ["Al", 0.1076, 0.8231, 0.4035], ["H", 0.1344, 0.5222, 0.2917], ["H", 0.0403, 0.7672, 0.2038], ["H", 0.4066, 0.1292, 0.2216], ["H", 0.3711, 0.5191, 0.2083], ["H", 0.7112, 0.8744, 0.8425], ["H", 0.1323, 0.5463, 0.8512], ["H", 0.9606, 0.3445, 0.9067], ["H", 0.4678, 0.7828, 0.8552]]}, "definitions": "The barrier for holes is the channel's valence edge less the insulator's, and that for electrons is the insulator's conduction edge less the channel's. By our own rule, the glass's valence edge passes over one filled level for every 20 anions, which in oxides usually puts it 0.2 to 0.7 eV under the highest, and with nitrogen can put it further. Its conduction edge passes over up to as many empty levels that are spread over fewer than ten atoms.", "run_times": ["r²SCAN and HSE06 on the channel in our DFT code, 2 runs (3 to 12 atoms): 24 to 45 s each on 16 vCPUs (AMD EPYC, Intel Xeon).", "melt, quench and vibrations of the glass with PET-MAD, 6 runs (112 atoms): 2,227 to 2,305 s each on 4 vCPUs (AMD EPYC).", "r²SCAN relaxation of the glass in our DFT code, 6 runs (112 atoms): 220 to 938 s each on 16 vCPUs (AMD EPYC).", "levels of the glass in our DFT code, once with HSE06 and twice with dielectric-dependent PBE0, 6 runs (112 atoms): 280 to 652 s each on 16 vCPUs (AMD EPYC).", "melt and quench of the film with PET-MAD, 16 runs (145 atoms): 2,297 to 2,906 s each on 4 vCPUs (AMD EPYC, Intel Xeon).", "relaxation of the sheet on the film with PET-MAD and D3, 16 runs (181 atoms): 449 to 1,106 s each on 4 vCPUs (AMD EPYC, Intel Xeon).", "r²SCAN+rVV10 relaxation of the stack in our DFT code, 16 runs (181 atoms): 94 to 203 s each on 16 vCPUs (AMD EPYC, Intel Xeon)."]}